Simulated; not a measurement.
{"formula": "Sr3W2O9", "space_group": "C2/c", "property": "surface energy and band edges", "of": {"face": "(0 0 1)", "termination": "Sr, with 3 O at 0.37 Å beneath it as cut"}, "method": {"name": "r²SCAN on a slab, with HSE06 for the band edges that are marked so", "program": "dft", "known_error": "In our tests on ten faces, ionisation energies were on average 0.4 eV off in HSE06 and 0.8 in r²SCAN, and up to 1.1 and 1.7 too low (MgO), and seven faces' affinities 0.3 and 0.4 eV off on average, and up to 0.9 and 1.2; the surface energy is untested."}, "notes": ["The cut breaks 22.2 Sr–O (2.58 to 2.71 Å) bonds per nm², for the two new faces together.", "The slab is bare and stoichiometric. A learned potential (PET-OMat) chose its cut and starting positions, from which r²SCAN relaxed it, with its middle held. A reconstruction may have been missed.", "The values leave out spin–orbit coupling.", "The remaining notes are on the crystal's structure and ground state.", "The measured crystal that matches it was made under high pressure, and may be only metastable at normal pressure.", "In a wide-gap oxide of Ti, V, Nb, Ta, Mo or W, the gap in r²SCAN is typically 0 to 15% below the measured edge of absorption, by our tests."], "values": {"surface_energy_J_per_m2": 0.63, "ionisation_energy_eV": 5.55, "electron_affinity_eV": 2.24, "ionisation_energy_hse06_eV": 6.32, "electron_affinity_hse06_eV": 1.99, "gap_at_face_eV": 3.32, "tensile_surface_stress_averaged_over_directions_N_per_m": -0.5, "outer_atoms_move_out_from_slab_middle_A": {"Sr": -0.34}}, "structure": {"cell": {"a": 9.666, "b": 5.586, "c": 13.779, "beta": 103.15}, "sites": [["Sr", "4e", 0, 0.2403, 0.25], ["Sr", "8f", 0.1035, 0.2518, 0.5629], ["W", "8f", 0.1988, 0.2594, 0.844], ["O", "4e", 0, 0.7462, 0.25], ["O", "8f", 0.1163, 0.2059, 0.0906], ["O", "8f", 0.1203, 0.4832, 0.9125], ["O", "8f", 0.1579, 0.0071, 0.406], ["O", "8f", 0.2443, 0.4284, 0.2616]], "relaxed_in": "r²SCAN", "starting_structure": "a measured one from the Crystallography Open Database", "slab": {"atoms": 56, "thickness_A": 26.8, "surface_cell": {"a": 5.58, "b": 5.58, "gamma": 120.0}}}, "ground_state": {"method": "r²SCAN", "program": "dft", "energy_above_hull_meV_per_atom": 17, "magnetic_order": "none"}, "run_times": {"this_property": ["The learned potential PET-OMat, first guess at the structure, which DFT may not use (28 atoms): 8 s on 4 vCPUs (AMD EPYC).", "The learned potential PET-OMat, screening and relaxations of candidate slabs, 4 runs (at most 128 atoms): from 59 s (1 face) to 13 min (16 faces) on 16 vCPUs (Intel Xeon), summing to 19 min.", "r²SCAN relaxation in a fixed cell, 10 runs (cell with vacuum): from 75 s (28 atoms, 9 k-points, 10 steps) to 48 min (140 atoms, 6 k-points, 22 steps) on 16 vCPUs (AMD EPYC), summing to 2.4 h.", "r²SCAN single point, 13 runs (cell with vacuum): from 9 s (28 atoms, 16 k-points) to 4.6 min (140 atoms, 8 k-points) on 16 vCPUs (AMD EPYC), summing to 26 min.", "r²SCAN single point, 4 runs (28 atoms): from 18 s (32 k-points) to 28 s (40 k-points) on 4 vCPUs (AMD EPYC), summing to 83 s.", "r²SCAN single point with band energies, 5 runs (cell with vacuum): from 58 s (56 atoms, 16 k-points, bands at 38 k-points) to 16 min (140 atoms, 8 k-points, bands at 22 k-points) on 16 vCPUs (AMD EPYC), summing to 54 min.", "r²SCAN single point with band energies, 2 runs (28 atoms, bands at 1 k-point): 12 s (15 k-points) and 18 s (30 k-points) on 4 vCPUs (AMD EPYC).", "HSE06 single point with band energies (28 atoms, 15 k-points, bands at 5 k-points): 3.3 min on 16 vCPUs (Intel Xeon).", "HSE06 single point (28 atoms, 9 k-points, cell with vacuum): 3.5 min on 16 vCPUs (AMD EPYC).", "HSE06 single point, 3 runs (3 k-points, cell with vacuum): from 13 min (84 atoms) to 2.5 h (112 atoms) on 32 vCPUs, summing to 3.4 h.", "Together these used 173 vCPU-hours.", "These runs were for 5 cuts of its faces together."]}}